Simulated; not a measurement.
{"series": "cyclo[CCHCHCHCHCH]* + O* → cyclo[CCCHCHCHCH]* + OH*, on the clean faces of conductors", "what_changes": "the face", "about": "These values are gathered from the members' own records, and the series may have further members that aren't given here. A pair of members is compared in the methods that have both. The methods disagree on it if two put it in opposite orders, each by more than any stated margin, and it's otherwise too close to tell if one is within that margin. Signs are counted likewise. A percentage is null where the mean size is within the margin. Agreement between methods doesn't show that they're right.", "quantities": [{"quantity": "the reaction's energy, in eV", "methods_and_checks": ["Plane-wave PAW DFT. rev-vdW-DF2 made the structures and vibrations, from starts that learned potentials proposed, and r²SCAN+rVV10, optB88-vdW and RPBE are single points on those structures. optB88-vdW is close kin to rev-vdW-DF2, so their agreement shows little, and RPBE has no dispersion, so it binds large fragments too weakly. A star marks what is adsorbed. Each fragment is alone in its cell on a clean face, where a film that grows is crowded and rough. Energies are electronic, with no zero-point energy unless they say so. Against 9 binding energies of H, O and small molecules on Ru, Rh and Ir, derived from measurements, the mean absolute error was 0.33 eV (29% of the mean size) in rev-vdW-DF2, 0.49 (43%) in r²SCAN+rVV10, 0.33 (29%) in optB88-vdW and 0.29 (25%) in RPBE. In rev-vdW-DF2, all of them were too strong. RPBE's error is mostly that of NH₃ and two alkanes, which it binds too weakly or not at all. In rev-vdW-DF2, 7 differences between them of over 0.2 eV (0.61 on average) were 25% off, and 100% had the right sign. So rev-vdW-DF2 missed our pass mark (0.2 eV and 25%, with differences under 50% off and 85% right in sign). Trends between faces are barely tested. No measured case had a halogen, a precursor or a large ligand, or was on Mo or a compound."], "members": [{"member": "Ir(100)", "rev-vdW-DF2": -0.32, "r²SCAN+rVV10": -0.37, "optB88-vdW": -0.35, "RPBE": -0.5}, {"member": "Ir(111)", "rev-vdW-DF2": 0.52, "r²SCAN+rVV10": 0.66, "optB88-vdW": 0.35, "RPBE": -0.05}, {"member": "Ir(211)", "rev-vdW-DF2": 0.32, "r²SCAN+rVV10": 0.37, "optB88-vdW": 0.26, "RPBE": 0.03}, {"member": "Mo(110)", "rev-vdW-DF2": 0.79, "r²SCAN+rVV10": 0.79, "optB88-vdW": 0.64, "RPBE": 0.34}, {"member": "Mo(321)", "rev-vdW-DF2": 0.19, "r²SCAN+rVV10": 0.19, "optB88-vdW": 0.19, "RPBE": 0.07}, {"member": "Rh(100)", "rev-vdW-DF2": -0.08, "r²SCAN+rVV10": -0.05, "optB88-vdW": -0.14, "RPBE": -0.35}, {"member": "Rh(111)", "rev-vdW-DF2": 0.67, "r²SCAN+rVV10": 0.75, "optB88-vdW": 0.54, "RPBE": 0.18}, {"member": "Rh(211)", "rev-vdW-DF2": 0.02, "r²SCAN+rVV10": 0.08, "optB88-vdW": 0.02, "RPBE": -0.11}, {"member": "Ru(0001)", "rev-vdW-DF2": 1.15, "r²SCAN+rVV10": 1.31, "optB88-vdW": 0.99, "RPBE": 0.58}, {"member": "Ru(10-11)", "rev-vdW-DF2": 0.36, "r²SCAN+rVV10": 0.33, "optB88-vdW": 0.36, "RPBE": 0.39}, {"member": "Ru(10-15)", "rev-vdW-DF2": 0.44, "r²SCAN+rVV10": 0.55, "optB88-vdW": 0.45, "RPBE": 0.37}], "agreement": {"margin": 0.05, "all methods but RPBE": {"on_each_member's_sign": {"agree": 9, "disagree": 0, "too_close_to_tell": 2}, "on_each_pair's_order": {"agree": 51, "disagree": 1, "too_close_to_tell": 3}}, "all methods": {"on_each_member's_sign": {"agree": 7, "disagree": 1, "too_close_to_tell": 3}, "on_each_pair's_order": {"agree": 43, "disagree": 6, "too_close_to_tell": 6}}, "r²SCAN+rVV10 against rev-vdW-DF2": {"on_each_member's_sign": {"agree": 9, "disagree": 0, "too_close_to_tell": 2}, "on_each_pair's_order": {"agree": 53, "disagree": 0, "too_close_to_tell": 2}, "mean_difference": 0.05, "mean_absolute_difference_as_percent_of_the_mean_size": 14.6, "mean_absolute_difference_in_changes_between_members_as_percent_of_their_mean_size": 16.6}, "optB88-vdW against rev-vdW-DF2": {"on_each_member's_sign": {"agree": 10, "disagree": 0, "too_close_to_tell": 1}, "on_each_pair's_order": {"agree": 52, "disagree": 1, "too_close_to_tell": 2}, "mean_difference": -0.0682, "mean_absolute_difference_as_percent_of_the_mean_size": 15.8, "mean_absolute_difference_in_changes_between_members_as_percent_of_their_mean_size": 16.8}, "RPBE against rev-vdW-DF2": {"on_each_member's_sign": {"agree": 8, "disagree": 0, "too_close_to_tell": 3}, "on_each_pair's_order": {"agree": 44, "disagree": 6, "too_close_to_tell": 5}, "mean_difference": -0.283, "mean_absolute_difference_as_percent_of_the_mean_size": 65.2, "mean_absolute_difference_in_changes_between_members_as_percent_of_their_mean_size": 50.6}}}, {"quantity": "the barrier, as the rise from the reactants to the highest of them, the top and the products, in eV", "methods_and_checks": ["Plane-wave PAW DFT. rev-vdW-DF2 made the structures and vibrations, from starts that learned potentials proposed, and r²SCAN+rVV10, optB88-vdW and RPBE are single points on those structures. optB88-vdW is close kin to rev-vdW-DF2, so their agreement shows little, and RPBE has no dispersion, so it binds large fragments too weakly. A star marks what is adsorbed. Each fragment is alone in its cell on a clean face, where a film that grows is crowded and rough. Energies are electronic, with no zero-point energy unless they say so. Against 15 barriers of small molecules on Ru, Rh, Ir and NiAl, derived from measurements (three are those of functionals that match molecular beams, one of them RPBE), the mean absolute error was 0.41 eV (46% of the mean size) in rev-vdW-DF2, 0.50 (55%) in r²SCAN+rVV10, 0.35 (39%) in optB88-vdW and 0.16 (18%) in RPBE. On average rev-vdW-DF2 put the 7 from the gas 0.56 eV (77%) too low, the 5 splittings on the surface 0.29 eV (31%) too low and the 3 recombinations 0.28 eV (22%) too high. In rev-vdW-DF2, 29 differences between them of over 0.2 eV (0.87 on average) were 58% off, and 86% had the right sign. So rev-vdW-DF2 missed our pass mark (0.2 eV and 25%, with differences under 50% off and 85% right in sign). RPBE met it. Trends between faces are barely tested. No measured case had a halogen, a precursor or a large ligand, or was on Mo or a silicide."], "members": [{"member": "Ir(100)", "rev-vdW-DF2": 0.79, "r²SCAN+rVV10": 0.81, "optB88-vdW": 0.84, "RPBE": 0.88}, {"member": "Ir(111)", "rev-vdW-DF2": 1.55, "r²SCAN+rVV10": 1.65, "optB88-vdW": 1.5, "RPBE": 1.52}, {"member": "Ir(211)", "rev-vdW-DF2": 1.6, "r²SCAN+rVV10": 1.88, "optB88-vdW": 1.57, "RPBE": 1.63}, {"member": "Mo(110)", "rev-vdW-DF2": 1.62, "r²SCAN+rVV10": 1.69, "optB88-vdW": 1.64, "RPBE": 1.62}, {"member": "Mo(321)", "rev-vdW-DF2": 1.16, "r²SCAN+rVV10": 1.23, "optB88-vdW": 1.19, "RPBE": 1.21}, {"member": "Rh(100)", "rev-vdW-DF2": 0.92, "r²SCAN+rVV10": 1.01, "optB88-vdW": 0.93, "RPBE": 0.93}, {"member": "Rh(111)", "rev-vdW-DF2": 1.51, "r²SCAN+rVV10": 1.62, "optB88-vdW": 1.54, "RPBE": 1.56}, {"member": "Rh(211)", "rev-vdW-DF2": 1.25, "r²SCAN+rVV10": 1.43, "optB88-vdW": 1.23, "RPBE": 1.26}, {"member": "Ru(0001)", "rev-vdW-DF2": 1.77, "r²SCAN+rVV10": 1.9, "optB88-vdW": 1.76, "RPBE": 1.72}, {"member": "Ru(10-11)", "rev-vdW-DF2": 1.54, "r²SCAN+rVV10": 1.62, "optB88-vdW": 1.58, "RPBE": 1.58}, {"member": "Ru(10-15)", "rev-vdW-DF2": 1.66, "r²SCAN+rVV10": 1.9, "optB88-vdW": 1.67, "RPBE": 1.67}], "agreement": {"margin": 0.05, "all methods but RPBE": {"on_each_member's_sign": {"agree": 11, "disagree": 0}, "on_each_pair's_order": {"agree": 42, "disagree": 1, "too_close_to_tell": 12}}, "all methods": {"on_each_member's_sign": {"agree": 11, "disagree": 0}, "on_each_pair's_order": {"agree": 40, "disagree": 1, "too_close_to_tell": 14}}, "r²SCAN+rVV10 against rev-vdW-DF2": {"on_each_member's_sign": {"agree": 11, "disagree": 0}, "on_each_pair's_order": {"agree": 45, "disagree": 0, "too_close_to_tell": 10}, "mean_difference": 0.125, "mean_absolute_difference_as_percent_of_the_mean_size": 8.9, "mean_absolute_difference_in_changes_between_members_as_percent_of_their_mean_size": 24.3}, "optB88-vdW against rev-vdW-DF2": {"on_each_member's_sign": {"agree": 11, "disagree": 0}, "on_each_pair's_order": {"agree": 46, "disagree": 0, "too_close_to_tell": 9}, "mean_difference": 0.00727, "mean_absolute_difference_as_percent_of_the_mean_size": 2.0, "mean_absolute_difference_in_changes_between_members_as_percent_of_their_mean_size": 10.2}, "RPBE against rev-vdW-DF2": {"on_each_member's_sign": {"agree": 11, "disagree": 0}, "on_each_pair's_order": {"agree": 43, "disagree": 0, "too_close_to_tell": 12}, "mean_difference": 0.0191, "mean_absolute_difference_as_percent_of_the_mean_size": 2.4, "mean_absolute_difference_in_changes_between_members_as_percent_of_their_mean_size": 12.5}}}]}